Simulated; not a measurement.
{"formula": "MgNiB4", "space_group": "Cmmm", "property": "Bader charges", "method": {"name": "r²SCAN, with Bader's analysis of the density", "program": "our DFT code", "known_error": "In our tests on over 100 crystals, our DFT code's and VASP's mean charges of an element differed by 0.01 e in the median, and by about 0.3 e at most, in perchlorates, where our DFT code's match a calculation with all the electrons."}, "notes": ["Sites are numbered by element in the order of the structure's list, and are given only where an element's atoms differ by 0.05 e or more.", "A Bader charge is not an oxidation state: in a salt it's usually smaller, and in an alloy it also counts how the atoms share the space.", "Our own script averages the atoms' charges, and gives any maximum of the density on a bond between two like atoms of a non-metal or metalloid to those atoms.", "Electrons between the atoms, as in an electride, count as an atom's unless the density has a maximum there."], "structure": {"cell": {"a": 7.144, "b": 9.081, "c": 3.189}, "sites": [["Mg", "4i", 0, 0.1968, 0], ["Ni", "4g", 0.3208, 0, 0], ["B", "4h", 0.1237, 0, 0.5], ["B", "4j", 0, 0.4054, 0.5], ["B", "8q", 0.2237, 0.3429, 0.5]], "relaxed_in": "r²SCAN", "starting_structure": "a calculated one from the Alexandria database"}, "values": {"mean_charges_e": {"Mg": 1.72, "Ni": 0.25, "B": -0.49}, "charges_of_unlike_sites_e": {"B1": -0.56, "B2": -0.57, "B3": -0.42}, "mean_basin_volumes_Å3": {"Mg": 5.0, "Ni": 9.7, "B": 9.3}}, "ground_state": {"method": "r²SCAN", "program": "our DFT code", "energy_above_hull_meV_per_atom": 69, "magnetic_order": "none"}, "run_times": {"this_property": ["Our DFT code, r²SCAN single point with Bader charges (12 atoms, 882 k-points): 33 s on 4 vCPUs (Intel Xeon)."]}}